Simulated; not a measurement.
{"formula": "Al2TeSe2", "space_group": "I4_1md", "property": "point defect", "of": {"defect": "F on Te's site"}, "method": {"name": "HSE06 supercell at one k-point, with the atoms held where r²SCAN+rVV10 left them after a search in PBEsol, and corrected for its size", "program": "VASP 6.6.1, with our DFT code for the band gap and the permittivities, and pydefect 0.10.1 for the correction"}, "notes": ["Charges from +1 to −3 were calculated, in a supercell of 50 atoms whose images lie 10.7 Å apart. There, at one mean-value k-point, away from Γ, VASP relaxed 18 defect structures with PBEsol, and then, with r²SCAN+rVV10, the best at each charge that the defect held. A relaxation stops, often at its first step in the second functional, once it is predicted to gain under 4 meV more in the first or 8 meV in the second, and that gain is counted. One that runs out of steps may have up to 50 meV left. The size correction (after Kumagai and Oba) uses a static permittivity of 6.8 to 8.1 by axis.", "Only the nearest neighbours are listed, so longer bonds may be left out.", "The remaining notes are on the crystal's structure and ground state.", "The gap in r²SCAN+rVV10 is typically 20 to 30% too narrow, by our tests.", "With spin–orbit coupling a gap in r²SCAN+rVV10 is usually too narrow, so it needn't be nearer the real one than the gap without."], "caution": "Some of these results are doubtful; see the notes after them.", "structure": {"cell": {"a": 7.27, "c": 10.669}, "sites": [["Al", "8b", 0, 0.2213, 0], ["Te", "4a", 0, 0, 0.6017], ["Se", "8b", 0, 0.25, 0.2249]], "relaxed_in": "r²SCAN+rVV10", "starting_structure": "a calculated one, made by putting other elements into a structure from the Materials Project or the Crystallography Open Database and relaxing it with the learned potential PET-OMat"}, "values": {"host_band_gap_eV": 3.29, "stable_charges": [1, 0, -1, -3], "transition_levels": [{"charges": "+1/0", "above_valence_band_eV": 1.6, "below_conduction_band_eV": 1.69}, {"charges": "0/-1", "above_valence_band_eV": 1.98, "below_conduction_band_eV": 1.31}, {"charges": "-1/-3", "above_valence_band_eV": 2.9, "below_conduction_band_eV": 0.39}]}, "ground_state": {"method": "r²SCAN+rVV10", "program": "our DFT code", "energy_above_hull_meV_per_atom": 0, "magnetic_order": "none"}, "notes_on_the_results": {"notes": ["VASP then ran HSE06 on five of the defect's structures and on the perfect cell, with the atoms held. Those are the states that were stable in r²SCAN or might become so, and the hybrid hasn't tested any other charge. The valence-band top is the perfect cell's highest level, moved by r²SCAN's step from its k-point to the true top, and the gap of 3.3 eV is HSE06's by our DFT code. These values leave out spin–orbit coupling, which narrows the ground state's gap by 0.12 eV.", "As the Fermi level rises through the gap, the defect's charge goes from +1 to 0, then −1, then −3. (+1/0) lies 1.60 eV above the valence-band top and 1.69 eV below the conduction-band bottom. (0/−1) lies 1.98 eV above the valence-band top and 1.31 eV below the conduction-band bottom. (−1/−3) lies 2.90 eV above the valence-band top and 0.39 eV below the conduction-band bottom. It takes more than one electron at once (negative U), and there the charge −2 lies 0.34 eV higher.", "Counting from the valence-band top, the study from r²SCAN+rVV10's energies, in the same gap, has (+1/0) at 1.54 eV; (0/−1) at 1.94 eV; (−1/−3) at 2.87 eV.", "At a charge of +1, it has 2 Al at 1.89 Å, where Te had 2 Al at 2.57 Å, and lies 1.2 Å off the site. At a charge of 0, with one unpaired electron and 54% of the atoms' spin on one Al, it has 1 Al at 1.69 Å, where Te had 2 Al at 2.57 Å (of which 1 Al is now 2.90 Å away), and lies 1.1 Å off the site. At a charge of −1, it has 2 Al at 1.82 to 1.96 Å, where Te had 2 Al at 2.57 Å (of which 1 Al is now 3.66 Å away), and lies 1.8 Å off the site. At a charge of −3, it has 1 Al at 1.71 Å, where Te had 2 Al at 2.57 Å (of which 1 Al is now 3.23 Å away), and lies 1.6 Å off the site, and 2 Al atoms have moved 1.5 to 1.6 Å towards the defect's site.", "At a charge of −3 at least one starting structure didn't settle, or rearranged the whole cell, and is left out.", "HSE06 often makes so wide a gap too narrow, by a few tenths of an eV or, in the widest, by over 2 eV, so levels may lie further from one edge or both than is given, and one just inside the true gap may be missed."], "on_the_method": {"known_error": "Twenty donors' levels were 0.13 eV from measured ones on average, but the eight deeper than 0.1 eV were 0.3 off and the worst 1.2."}}, "run_times": {"this_property": ["Our DFT code, r²SCAN single point, 2 runs (10 atoms): 10 s (75 k-points) and 13 s (5×5×5 k-mesh) on 4 vCPUs (AMD EPYC).", "Our DFT code, r²SCAN single point with band energies, 2 runs (10 atoms, 75 k-points): 21 s (bands at 43 k-points) and 21 s (bands at 28 k-points) on 4 vCPUs (AMD EPYC).", "Our DFT code, HSE06 single point with band energies (10 atoms, 75 k-points, bands at 2 k-points): 1.7 min on 16 vCPUs (Intel Xeon).", "Our DFT code, r²SCAN single point with band energies (10 atoms, 75 k-points, bands at 4 k-points): 13 s on 4 vCPUs (Intel Xeon).", "Our DFT code, r²SCAN DFPT Γ-point phonons, permittivity and Born charges with their ground state (10 atoms, 75 k-points, further k-points of its own for the field's response): 65 s on 16 vCPUs (Intel Xeon).", "pydefect, finite-size charge corrections, 23 runs: 1 to 2 s each on 4 vCPUs (AMD EPYC), summing to 37 s.", "Its runs, timed or not, include those on the perfect crystal, and the semilocal search for the defect's structures."]}}